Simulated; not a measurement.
{"formula": "Ba3Co(CN)3", "space_group": "P6_3/m", "property": "Seebeck coefficient against doping and temperature", "of": {"carriers": "electrons"}, "method": {"name": "Boltzmann equation at a constant relaxation time, on r²SCAN's bands with spin–orbit coupling", "program": "The DFT code and BoltzTraP2 26.3.1", "known_error": "In our tests on 18 doped crystals with gaps under 1 eV in r²SCAN, it missed 76 measured coefficients by 24 μV/K in the median, and nine in ten by under 100."}, "notes": ["BoltzTraP2 interpolated the bands from 109 k-points that symmetry leaves distinct, and misses further points near the edges by about 2 meV.", "Each mass is that of one parabolic band with as many electrons and the same conductivity or Seebeck coefficient. Those are of the electrons alone, and count the undoped crystal's own among them.", "The values without an axis are for grains of all orientations side by side.", "While one sign of carrier conducts, the coefficient depends on how the relaxation time changes with energy, and not on its length. The second set of values has scattering in proportion to the density of states, which in doped crystals missed measurements by more, nearly always falling short, and sometimes had the wrong sign.", "Doping only moves the Fermi level in the static crystal's bands, which is crude at 10²¹ per cm³. Phonon drag and polarons are left out, and whether the crystal can be so doped or so heated isn't calculated."], "caution": "Some of these results are doubtful; see the notes after them.", "structure": {"cell": {"a": 9.069, "c": 5.775}, "sites": [["Ba", "6h", 0.3775, 0.0691, 0.25], ["Co", "2c", "1/3", "2/3", 0.25], ["C", "6h", 0.156, 0.6941, 0.25], ["N", "6h", 0.0317, 0.7155, 0.25]], "relaxed_in": "r²SCAN", "starting_structure": "a calculated one from the Materials Project"}, "values": {"net_doping_per_cm3": [1e+18, 1e+19, 1e+20, 1e+21], "seebeck_coefficient_microvolt_per_K": {"300 K": [-492, -297, -123, -29], "600 K": [-570, -386, -198, -69], "900 K": [-160, -396, -255, -111]}, "seebeck_coefficient_with_scattering_by_density_of_states_microvolt_per_K": {"300 K": [-439, -246, -82, 23], "600 K": [-523, -328, -142, 3], "900 K": [-376, -364, -186, -29]}, "seebeck_coefficient_by_axis_microvolt_per_K": {"a": {"300 K": [-490, -295, -120, -13], "600 K": [-570, -379, -189, -37], "900 K": [-359, -405, -233, -65]}, "c": {"300 K": [-498, -302, -130, -56], "600 K": [-568, -407, -222, -118], "900 K": [85, -376, -302, -166]}}, "conductivity_over_relaxation_time_1e18_per_ohm_m_s": {"300 K": [0.027, 0.27, 2.6, 16], "600 K": [0.025, 0.24, 2.3, 15], "900 K": [0.094, 0.23, 2.0, 14]}, "conductivity_over_relaxation_time_by_axis_1e18_per_ohm_m_s": {"a": {"300 K": [0.031, 0.31, 2.9, 16], "600 K": [0.027, 0.27, 2.5, 14], "900 K": [0.078, 0.23, 2.0, 12]}, "c": {"300 K": [0.02, 0.2, 2.0, 18], "600 K": [0.02, 0.19, 1.9, 18], "900 K": [0.13, 0.22, 1.9, 19]}}, "undoped_seebeck_coefficient_microvolt_per_K": {"600 K": -125, "900 K": -68}, "undoped_seebeck_coefficient_with_scattering_by_density_of_states_microvolt_per_K": {"600 K": -575, "900 K": -350}, "undoped_seebeck_coefficient_by_axis_microvolt_per_K": {"a": {"600 K": -448, "900 K": -312}, "c": {"600 K": 286, "900 K": 189}}, "undoped_conductivity_over_relaxation_time_1e18_per_ohm_m_s": {"600 K": 0.0045, "900 K": 0.089}, "undoped_conductivity_over_relaxation_time_by_axis_1e18_per_ohm_m_s": {"a": {"600 K": 0.0037, "900 K": 0.069}, "c": {"600 K": 0.0059, "900 K": 0.13}}, "undoped_carriers_of_each_sign_per_cm3": {"600 K": 1.1e+17, "900 K": 2.6e+18}, "fermi_level_above_the_conduction_band_bottom_eV": {"300 K": [-0.08, -0.02, 0.07, 0.29], "600 K": [-0.22, -0.1, 0.03, 0.27], "900 K": [-0.31, -0.21, -0.02, 0.24]}, "conductivity_mass_in_electron_masses": {"300 K": [1.0, 1.0, 1.1, 1.7], "600 K": [1.2, 1.2, 1.2, 1.9], "900 K": [1.4, 1.4, 1.4, 2.0]}, "seebeck_mass_in_electron_masses": {"300 K": [0.99, 0.99, 1.0, 0.96], "600 K": [1.0, 1.0, 1.0, 1.2], "900 K": [1.1, 1.1, 1.1, 1.4]}, "highest_power_factor_over_relaxation_time_1e10_W_per_m_K2_s": {"300 K": 3.9, "600 K": 9.7, "900 K": 17}, "doping_at_that_power_factor_per_cm3": {"300 K": 8e+19, "600 K": 2e+20, "900 K": 1e+21}, "seebeck_coefficient_at_that_power_factor_microvolt_per_K": {"300 K": -138, "600 K": -149, "900 K": -111}, "gap_of_these_bands_eV": 0.79}, "ground_state": {"method": "r²SCAN", "program": "dft", "energy_above_hull_meV_per_atom": 0, "magnetic_order": "none"}, "notes_on_the_results": {"notes": ["The undoped crystal's own electrons and holes change the coefficient by 10 μV/K or more up to 10¹⁸ per cm³ at 600 K and up to 10¹⁹ at 900 K, and the second set's often at heavier doping and lower temperature too. Those values hang on the gap, and on giving electrons and holes the same relaxation time. r²SCAN usually makes a gap too narrow. HSE06 gives these bands a gap of 1.18 eV.", "The bands have a gap of 0.79 eV, against a gap of 0.79 eV without spin–orbit coupling.", "Within 0.3 eV of their bottom, the conduction bands have minima at Γ (one valley).", "The undoped values hang on the gap, and the coefficient above all on the assumption that electrons and holes have the same relaxation time. At 300 K the gap is too wide for the sums to give them.", "The highest power factor is sought among the dopings of 10¹⁷ to 10²¹ per cm³ that give the coefficient the carriers' own sign, and leave the Fermi level within 0.5 eV of the gap. At 900 K it is still rising at one of those limits.", "The remaining notes are on the crystal's structure and ground state.", "At its size, the gap in r²SCAN is typically 20 to 40% too narrow, by our tests, and can be under half the real one."]}, "run_times": {"this_property": ["r²SCAN+SOC single point with band energies, 3 runs (20 atoms, 80 k-points): from 29 s (bands at 16 k-points) to 66 s (bands at 55 k-points) on 16 vCPUs, summing to 2.5 min.", "BoltzTraP2, band interpolation and Boltzmann transport (20 atoms, 8 bands, 109 irreducible k-points): 4 s on 4 vCPUs (Intel Xeon).", "BoltzTraP2, band interpolation and search for valleys (20 atoms, 8 bands, 109 irreducible k-points): 3 s on 4 vCPUs (Intel Xeon).", "Together these used 40 vCPU-minutes."]}}